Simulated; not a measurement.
{"formula": "Fr2TlInF6", "space_group": "Fm-3m", "property": "vacancy", "of": {"defect": "In vacancy", "charge": 0}, "method": {"name": "r²SCAN supercell, relaxed in a fixed cell", "program": "dft", "known_error": "In 25 pure metals the vacancy's energy was 0.3 eV from the measured one on average and up to 1.1 eV off, and five vacancies other than O's in compounds with a gap were 0.2 to 1.1 eV too low; no alloy or metallic compound was checked, and of magnetic compounds only two oxides, whose O vacancies were 0.3 and 0.9 eV too high."}, "notes": ["It is in a supercell of 60 atoms that repeats every 11.7 Å.", "In the compound the chemical potential of In is at most its element's, and wherever it is lower, the vacancy costs less by as much.", "Only the neutral defect was calculated, though in a crystal with a gap a charged one may cost less.", "The values leave out spin–orbit coupling.", "The remaining notes are on the crystal's structure and ground state.", "Nearly all the compounds of Fr from which the hull is built are copies of like elements' compounds, so a missing competing phase is likelier than usual.", "Without spin–orbit coupling, the gap in r²SCAN of a halide of Tl or Pb is typically about 10% too narrow.", "With spin–orbit coupling a gap in r²SCAN is usually too narrow, so it needn't be nearer the real one than the gap without."], "caution": "Some of these results are doubtful; see the notes after them.", "values": {"formation_energy_with_its_atom_put_in_its_element_eV": 8.79, "the_same_with_no_atom_moved_eV": 12.95, "element_as": "tetragonal In (space group I4/mmm)", "change_of_net_moment_muB": 1.0}, "structure": {"cell": {"a": 9.521}, "sites": [["Fr", "8c", 0.25, 0.25, 0.25], ["Tl", "4a", 0, 0, 0], ["In", "4b", 0.5, 0.5, 0.5], ["F", "24e", 0.2811, 0, 0]], "relaxed_in": "r²SCAN", "starting_structure": "a guess, made by putting other elements into another crystal's structure, with its cell estimated from like compounds, by learned potentials and a fit to DFT's volumes"}, "ground_state": {"method": "r²SCAN", "program": "dft", "energy_above_hull_meV_per_atom": 0, "magnetic_order": "none"}, "notes_on_the_results": {"notes": ["Relaxing moves the nearest atoms: 6 F by 0.47 to 0.84 Å outwards. The distances that shorten by 0.4 Å or more, to under 3.6 Å, are 2 F–Tl from 2.68 to 2.13 Å, 2 F–Tl from 2.68 to 2.27 Å, 10 F–F from 3.78 to 3.11 Å, 10 F–F from 3.78 to 3.28 Å and 8 F–F from 3.78 to 3.36 Å.", "The crystal's gap in r²SCAN is 4.69 eV, and the vacancy leaves 1.0 electrons in it, about 1.2 eV above the valence band, and 3.0 empty states in it, about 1.5 eV above the valence band (from 1.0 to 1.8 eV in this cell). Further filled levels lie up to about 0.3 eV above the valence band.", "Many real oxides, nitrides and halides trap a hole on one or two anions beside a cation's vacancy, and a functional without exact exchange tends to spread it. So such a vacancy's empty levels may lie much deeper in the gap, and nothing here shows that it is a shallow acceptor.", "One Fr lies 7.9 Å away, about as far as the supercell reaches, yet its bond to one F, which is 7.0 Å from the defect, goes from 3.37 to 3.14 Å. So the distortion may be that of the defect and its copies together, and a lone one's may differ. A learned potential (PET-OMat) didn't learn Fr, so DFT started from the undistorted crystal. Other minima weren't looked for, and one may be lower.", "A lower form may have been missed, in which two of the vacancy's anions bond and take up two of its holes. In our tests on cations' vacancies whose other minima hadn't been looked for either, starting DFT from such bonds found one in 10 of 19, from 0.1 to 3.4 eV lower."]}, "run_times": {"this_property": ["Choice of a supercell: 3 s on 16 vCPUs (AMD EPYC).", "r²SCAN relaxation in a fixed cell, 3 runs (5 k-points): from 3.5 min (60 atoms, 8 steps) to 10 min (59 atoms, 16 steps) on 16 vCPUs (Intel Xeon), summing to 18 min.", "r²SCAN single point, 5 runs: from 71 s (60 atoms, 18 k-points) to 3.8 min (59 atoms, 18 k-points, spin-polarised) on 16 vCPUs (Intel Xeon), summing to 9.6 min.", "r²SCAN single point, 2 runs (10 atoms): 8 s (30 k-points) and 14 s (108 k-points) on 4 vCPUs (Intel Xeon).", "Together these used 7.3 vCPU-hours.", "Its runs, timed or not, include those on the perfect crystal, but not any shared ones behind its element's energy."]}}